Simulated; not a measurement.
{"formula": "CdC2O2N2H6I2", "space_group": "P-1", "property": "effective masses", "method": {"name": "r²SCAN+rVV10 without spin–orbit coupling or phonons, as the bare bands' conductivity masses, averaged over each edge's carriers at 300 K", "program": "The DFT code and BoltzTraP2 26.3.1", "known_error": "In our tests against HSE06 with spin–orbit coupling, r²SCAN's mean masses were 8% off for the electrons of 12 semiconductors and 13% off for the holes of nine, which were mostly too light."}, "notes": ["A carrier's mass is the harmonic mean over directions.", "The distance to the next band is the least at one k-point, among the states within 0.1 eV of the edge.", "Spin–orbit coupling on its heavy atoms can change the masses markedly.", "Values are capped at 50 mₑ. A heavier mass is only rough, and the interpolation's noise can make it far too light.", "Coordinates of k are in the reciprocal axes of the conventional cell.", "The remaining notes are on the crystal's structure and ground state.", "The gap in r²SCAN+rVV10 is typically 20 to 30% too narrow, by our tests."], "structure": {"cell": {"a": 4.169, "b": 7.424, "c": 8.236, "alpha": 115.99, "beta": 95.72, "gamma": 95.55}, "sites": [["Cd", "1a", 0, 0, 0], ["C", "2i", 0.1669, 0.8, 0.2707], ["O", "2i", 0.0273, 0.9349, 0.2556], ["N", "2i", 0.2216, 0.7854, 0.4244], ["H", "2i", 0.1427, 0.8819, 0.5408], ["H", "2i", 0.2556, 0.6856, 0.1536], ["H", "2i", 0.3272, 0.6688, 0.4252], ["I", "2i", 0.4227, 0.6902, 0.816]], "relaxed_in": "r²SCAN+rVV10", "starting_structure": "a calculated one from the Materials Project"}, "values": {"electron_mass_mₑ": 1.3, "electron_masses_by_direction_mₑ": {"at 8° from a": 0.55, "at 16° from b": 2.1, "at 8° from the normal to the ab plane": 12}, "electron_density_of_states_mass_mₑ": 2.8, "effective_density_of_conduction_states_at_300_K_per_cm3": 1.2e+20, "conduction_bottom_at": "near k = (0.52, −0.47, 0.24)", "distance_to_the_next_conduction_band_eV": 0.48, "hole_mass_mₑ": 0.92, "hole_masses_by_direction_mₑ": {"along a": 0.31, "at 12° from [011]": "over 50", "at 2° from [01−1]": "over 50"}, "hole_density_of_states_mass_mₑ": 5.5, "effective_density_of_valence_states_at_300_K_per_cm3": 3.2e+20, "valence_top_at": "zone-boundary point k = (0, 0.5, 0)", "distance_to_the_next_valence_band_eV": 0.59}, "ground_state": {"method": "r²SCAN+rVV10", "program": "dft", "energy_above_hull_meV_per_atom": 87, "magnetic_order": "none"}, "notes_on_the_results": {"notes": ["Holes, whose edge lies at the zone-boundary point k = (0, 0.5, 0): 0.31 mₑ along a, 69 at 12° from [011] and 440 at 2° from [01−1], with a harmonic mean of 0.92. Their density-of-states mass, with all bands and valleys, is 5.45 mₑ. At the edge's own wavevector, the next band lies 0.64 eV lower. Among the states within 0.1 eV of the edge, that vertical distance falls to about 0.59 eV."]}, "run_times": {"this_property": ["r²SCAN+rVV10 single point with band energies, 5 runs (15 atoms, 48 k-points): from 8 s (bands at 126 k-points) to 18 s (bands at 294 k-points) on 16 vCPUs (AMD EPYC), summing to 59 s.", "r²SCAN+rVV10 single point with band energies (15 atoms, 48 k-points, bands at 1 k-point): 9 s on 4 vCPUs (AMD EPYC).", "BoltzTraP2, band interpolation and Boltzmann transport (15 atoms, 2 bands, 642 irreducible k-points): 11 s on 4 vCPUs (Intel Xeon).", "Together these used 17 vCPU-minutes."]}}